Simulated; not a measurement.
{"formula": "Tl2NpI2Cl4", "space_group": "I4/mmm", "property": "electric field gradients and quadrupole couplings", "method": {"name": "r²SCAN+U (U = 1 eV on Np)", "program": "dft", "known_error": "In our tests on 74 crystals, none a known magnet or with a U, 83 quadrupole couplings lay typically 10% from the measured ones, but small ones can be far off, and in four salts with nearly degenerate d orbitals Fe's Mössbauer splittings were mostly 1.6 to 3 times too large."}, "notes": ["The gradients are for atoms at rest. Vzz is the tensor's principal value of largest size. A coupling is the size of eQVzz/h, for the isotope's tabulated quadrupole moment Q (Stone, IAEA, INDC(NDS)-0833, 2021).", "Spin–orbit coupling is left out, which can move the gradients at and beside Tl, Np and I. In our tests it moved some heavy elements' by next to nothing, and Bi's in Bi₂Se₃ by over half.", "We haven't compared a gradient at Tl with measurement, so the known error doesn't cover it.", "The gradients are those of the magnetic state, whose order, uneven filling of the orbitals or slight distortion can give a site a gradient or an asymmetry that the structure's symmetry forbids. Where it makes a site's atoms differ, the largest is given. An NQR line leaves out the hyperfine field of that order, which would split it.", "The remaining notes are on the crystal's structure and ground state.", "The ground state's moments on neptunium are the spins alone, without the orbital moments that spin–orbit coupling brings. The real moments on neptunium, and their order, may be quite different, or they may vanish.", "r²SCAN+U can choose the wrong magnetic order, or give one to a crystal that really has none."], "caution": "Some of these results are doubtful; see the notes after them.", "values": {"sites": {"Tl": {"Vzz_1e21_V_per_m2": 10.2, "asymmetry": 0.0}, "Np": {"Vzz_1e21_V_per_m2": null}, "I": {"Vzz_1e21_V_per_m2": 4.05, "asymmetry": 0.0, "isotope": "127I", "quadrupole_coupling_size_MHz": 67.4, "highest_NQR_line_MHz": 20.2}, "Cl": {"Vzz_1e21_V_per_m2": 2.46, "asymmetry": 0.81, "Vzz_axis": "at right angles to c (towards a neighbouring Np)", "isotope": "35Cl", "quadrupole_coupling_size_MHz": 4.87, "highest_NQR_line_MHz": 2.69}}}, "structure": {"cell": {"a": 7.347, "c": 11.723}, "sites": [["Tl", "4d", 0, 0.5, 0.25], ["Np", "2a", 0, 0, 0], ["I", "4e", 0, 0, 0.2601], ["Cl", "8h", 0.2478, 0.2478, 0]], "relaxed_in": "r²SCAN+U (U = 1 eV on Np)", "starting_structure": "a calculated one from the Alexandria database"}, "ground_state": {"method": "r²SCAN+U", "program": "dft", "energy_above_hull_meV_per_atom": 78, "magnetic_order": "antiferromagnetic"}, "notes_on_the_results": {"notes": ["In 10²¹ V/m², Vzz comes out as +35.7 (asymmetry 0.00) at Np. That isn't given as a value, since the f shell may be partly filled, and this calculation can't be relied on for which of its orbitals are filled.", "By Löwdin's projections, Cl's p orbital along the axis of Vzz holds 1.73 electrons, and the two across it 1.82 each on average. These counts move charge from anions to cations, so they compare only between sites with like neighbours, and to about 0.03 electron. In our tests an imbalance of under 0.2 electron followed the gradient poorly.", "Where the asymmetry is near 1, Vzz's sign and axis say little.", "The remaining notes are on the crystal's structure and ground state.", "The spins lie 7.3 Å or more apart and hardly couple, so they would be paramagnetic at all but the lowest temperatures.", "The electrons with a U may settle in several states, and this is the lowest that a search found in this cell."]}, "run_times": {"this_property": ["r²SCAN+U single point with electric field gradients (18 atoms, 64 k-points, spin-polarised): 35 s on 16 vCPUs (Intel Xeon).", "r²SCAN+U single point (18 atoms, 64 k-points, spin-polarised): 45 s on 16 vCPUs (Intel Xeon).", "Together these used 21 vCPU-minutes."]}}